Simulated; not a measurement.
{"film": "amorphous SiO₂ with one OH group to six Si", "gas": "HBr", "bond": "Si–O", "reaction": "Si–O + HBr → Si–Br + H–O", "method": "Plane-wave PAW DFT in VASP 6.6.1, at Γ, in fixed periodic cells with one molecule and no spin. The learned potential PET-MAD, with D3(BJ), proposed paths from each bond's roomiest sides, chose the bonds that DFT repeats, and chose the optimiser's steps. r²SCAN+rVV10 converged every minimum and saddle on its own forces at 400 eV, and relaxed down both sides of each saddle. Vibrations, and the energies that an outcome or a doubt quotes, are also at those settings. The other energies are single points at those structures, at 600 eV and with harder PAW datasets for most non-metals, in r²SCAN+rVV10, r²SCAN, rev-vdW-DF2 and PBE0-D3(BJ), of which the last three may prefer other structures. The top and the products were also tried as a triplet and with opposed spins, in r²SCAN+rVV10.", "cells": "The film is modelled by 5 periodic cells, with no surface, which were chosen from 12 for a low energy and a wide gap. Each was built from chosen groups, with no dangling bond, by Wooten, Winer and Weaire's bond switching on our own rough springs, at a chosen 2.15 g/cm³, so its chemistry is assumed, and a deposited film has more defects. The learned potential PET-MAD-S 1.6 then relaxed each, with or without a brief anneal, and kept whichever of 60 or more local disturbances lowered it, and r²SCAN+rVV10 relaxed it to zero stress. This record uses 3 of them, with their atoms relaxed again in VASP.", "atoms_in_a_cell": {"Si": 36, "O": 75, "H": 6}, "check_against_measurements": "These reactions missed our check against the literature, which is thin, and covers only H₂O and H₂ at Si–O, Ge–O, Si–Si and Si–N. With zero-point energies, r²SCAN+rVV10's lowest energies of reaction were 0.5 to 1.6 eV under four measured enthalpies, in silica, a sodium silicate and amorphous silicon, with one sign right. That mean error of 1.1 eV, or 530% of their size, misses both our first mark of 35% and the looser 0.3 eV that replaced it. Looking afterwards, we found each measured value between our lowest and typical ones, so these quickly made cells' most strained bonds are probably weaker than those that such measurements see. Only two of three measured orders were right, as H₂ came out harder to free from silicon than from its nitride. Two barriers met their mark of 25% on average, which says little: H₂'s release from silicon was 36% too high, and SiO₂'s typical barrier for H₂O matched a value that a model only extrapolates from the growth of cracks.", "known_errors": "In 14 such reactions of small molecules, all four functionals put the top too low against CCSD(T), by 0.16 to 0.23 eV on average (12 to 18%). So their agreement doesn't bound the error, and a rate may be 10³ to 10⁴ times too high at 25 °C, though tunnelling would raise the true one. Their energies of reaction were 0.03 to 0.05 eV off (4 to 8%). At 26 bonds in films, none of them a sulphide or selenide, our second DFT code agreed in r²SCAN+rVV10 to about 0.01 eV (1 to 2%). So did a 2×2×2 mesh, but for In₂O₃ and silicon's Si–Si, where it was 0.05 to 0.08 eV higher (3 to 13%). The search can miss the molecule's lowest pose near a bond, which leaves a barrier too low. The rest is by the learned potential. In a cell twice as wide, tops moved by 0.05 eV on average (3%) and products by 0.08 eV (13%), mostly down. The choice of random bonds leaves a typical value unsure by about 0.2 eV (11% of a top, and 27% of an energy of reaction), and a lowest value depends on these cells' few most strained bonds. In eight cases of silicon's compounds with no metal, a search with twice the effort moved no lowest or median top or energy of reaction by over 0.07 eV (7% of their mean size).", "definitions": "The molecule H–Y splits across one of the film's bonds M–X, to give M–Y and X–H. Here M is Si, X is O, and Y is the molecule's Br. Energies over the free gas include the strain of making room in a cell of fixed volume, which a surface would spare, and which can outweigh the bonds' own energies in a dense film or for a large molecule. The molecule reacts alone, inside the film. A second molecule, a surface, a charge or a radical can lower the barrier greatly. Other reactions, as where H goes to an atom that isn't bonded to M, weren't searched, and may be easier or end lower. These products too may lie lower once they have moved further apart. The top is the path's highest saddle, and the barrier counts from the lowest minimum found before it, which is usually the intact molecule near the bond or bound to M. Its way through the film to that minimum isn't included, and may be the slower step. The potential also proposed other forms of the molecule and of the products near the path's two ends, and the ways between those and the path weren't followed. The energy of reaction is that of the products' lowest form found. Where the film relaxed lower once the gas was taken away, energies count from that. Rates are for one bond, by harmonic transition-state theory, with no tunnelling or back reaction. Only the molecule, M, X and X's own H vibrate, none more softly than 60 cm⁻¹. A prefactor goes with the barrier as given, and so holds the zero-point term. The rate at 1 bar is the rate once there times the chance that a molecule is there, in equilibrium with an ideal gas, and free energies have each gas at 1 bar. The film needn't last at these temperatures.", "search": "The cells have 414 such bonds. The potential searched 24 at random, and 24 more whose tops or products were their cell's lowest in a quicker look at the rest. At the random ones it found a saddle at 22 and products that didn't last at 2. Those counts aren't DFT's.", "summary_eV": {"the lowest top over the free gas": {"r²SCAN+rVV10": 0.63, "r²SCAN": 0.94, "rev-vdW-DF2": 0.61, "PBE0-D3(BJ)": 0.6, "note": "The path's stretches weren't all joined by saddles' own descents, so it may have a further hump."}, "the barrier at the bond with the lowest top": {"r²SCAN+rVV10": 1.13, "r²SCAN": 1.13, "rev-vdW-DF2": 1.05, "PBE0-D3(BJ)": 1.11, "note": "The path's stretches weren't all joined by saddles' own descents, so it may have a further hump."}, "the lowest energy of reaction": {"r²SCAN+rVV10": -0.13, "r²SCAN": 0.2, "rev-vdW-DF2": -0.2, "PBE0-D3(BJ)": -0.15}, "a typical top over the free gas": {"r²SCAN+rVV10": 1.78, "r²SCAN": 2.15, "rev-vdW-DF2": 1.72, "PBE0-D3(BJ)": 1.82, "note": "It's over 3 bonds. M and X stay bonded at 2 of them. A doubt at one of them: The path's own end is only 0.17 eV under its top, so the way on to the products' lowest form may pass higher."}, "a typical barrier": {"r²SCAN+rVV10": 1.74, "r²SCAN": 1.76, "rev-vdW-DF2": 1.56, "PBE0-D3(BJ)": 1.76, "note": "It's over 3 bonds. M and X stay bonded at 2 of them. A doubt at one of them: The path's own end is only 0.17 eV under its top, so the way on to the products' lowest form may pass higher."}, "a typical energy of reaction": {"r²SCAN+rVV10": 1.19, "r²SCAN": 1.55, "rev-vdW-DF2": 1.15, "PBE0-D3(BJ)": 1.18, "note": "It's over 3 bonds. M and X stay bonded at 2 of them."}}, "methods_agree_on": {"the sign of the lowest energy of reaction": false, "the sign of a typical energy of reaction": true, "the order of the bonds' tops": true, "the order of their energies of reaction": true}, "bonds": [{"cell": 1, "atoms_M_and_X": [12, 76], "chosen_for": "a low top", "outcome": "The path has one saddle. With the rest of the film held, the reacting atoms have no unstable vibration at the top, so their softest stands in for it, and any rate is rougher.", "over_the_free_gas_and_the_bare_film_eV": {"before the top": {"r²SCAN+rVV10": -0.24, "r²SCAN": 0.07, "rev-vdW-DF2": -0.15, "PBE0-D3(BJ)": -0.25}, "top": {"r²SCAN+rVV10": 0.67, "r²SCAN": 0.99, "rev-vdW-DF2": 0.72, "PBE0-D3(BJ)": 0.69}, "products": {"r²SCAN+rVV10": 0.16, "r²SCAN": 0.46, "rev-vdW-DF2": 0.21, "PBE0-D3(BJ)": 0.09}}, "barrier_eV": {"r²SCAN+rVV10": 0.92, "r²SCAN": 0.92, "rev-vdW-DF2": 0.88, "PBE0-D3(BJ)": 0.94}, "r²SCAN+rVV10": {"zero-point_energies_to_add_eV": {"before the top": 0.04, "top": 0.05, "products": 0.13}, "bare_film": {"M's_neighbours_Å": "O 1.61, O 1.63, O 1.63, O 1.63", "X's_neighbours_Å": "Si 1.63, Si 1.63", "angles_at_X_from_M_degrees": [136], "distances_Å": {"M–X": 1.63}, "Bader_charges": {"M": 3.26, "X": -1.62}, "gap_at_Γ_eV": {"r²SCAN+rVV10": 6.21, "PBE0-D3(BJ)": 8.26}}, "before the top": {"distances_Å": {"M–X": 1.64, "M–Y": 4.29, "Y–H": 1.44, "X–H": 1.83}, "Bader_charges": {"M": 3.26, "X": -1.61, "Y": -0.2, "H": 0.23}, "Y's_neighbours_Å": "H 1.44", "gap_at_Γ_eV": {"r²SCAN+rVV10": 5.47, "PBE0-D3(BJ)": 7.21}}, "top": {"distances_Å": {"M–X": 1.78, "M–Y": 2.82, "Y–H": 1.81, "X–H": 1.09}, "Bader_charges": {"M": 3.2, "X": -1.55, "Y": -0.6, "H": 0.59}, "gap_at_Γ_eV": {"r²SCAN+rVV10": 4.63, "PBE0-D3(BJ)": 6.29}}, "products": {"distances_Å": {"M–X": 2.25, "M–Y": 2.25, "Y–H": 2.33, "X–H": 0.97}, "Bader_charges": {"M": 3.14, "X": -1.47, "Y": -0.67, "H": 0.66}, "Y's_neighbours_Å": "Si 2.25", "gap_at_Γ_eV": {"r²SCAN+rVV10": 5.62, "PBE0-D3(BJ)": 7.36}}, "atoms_about_M_at_the_top_Å": "Si(M) 0.00 0.00 0.00; O 1.49 0.55 -0.23; O -0.36 0.17 1.58; O -1.18 0.90 -0.70; O(X) -0.05 -1.16 -1.34; H(H) 0.28 -2.05 -0.81; H -1.52 1.63 -0.16; Br(Y) 0.65 -2.60 0.88; Si -0.25 -1.25 -3.01; O 0.47 -0.01 -3.74; O -1.83 -1.40 -3.29; O 0.44 -2.67 -3.37", "rates": {"25 °C": {"log10_prefactor_per_s": 11.8, "log10_rate_once_there_per_s": -3.7, "log10_rate_at_1_bar_per_s": -7.4, "its_range_over_the_methods": [-12.7, -7.4], "free_energy_of_reaction_eV": 0.73}, "400 °C": {"log10_prefactor_per_s": 11.8, "log10_rate_once_there_per_s": 4.9, "log10_rate_at_1_bar_per_s": -0.6, "its_range_over_the_methods": [-3.0, -0.6], "free_energy_of_reaction_eV": 1.28}, "900 °C": {"log10_prefactor_per_s": 11.8, "log10_rate_once_there_per_s": 7.8, "log10_rate_at_1_bar_per_s": 1.8, "its_range_over_the_methods": [0.5, 1.8], "free_energy_of_reaction_eV": 1.98}}}}, {"cell": 1, "atoms_M_and_X": [13, 50], "chosen_for": "being typical", "outcome": "The path has one saddle. With the rest of the film held, the reacting atoms have no unstable vibration at the top, so their softest stands in for it, and any rate is rougher. M and X stay bonded in the products.", "over_the_free_gas_and_the_bare_film_eV": {"before the top": {"r²SCAN+rVV10": 0.46, "r²SCAN": 0.82, "rev-vdW-DF2": 0.59, "PBE0-D3(BJ)": 0.48}, "top": {"r²SCAN+rVV10": 1.57, "r²SCAN": 1.94, "rev-vdW-DF2": 1.55, "PBE0-D3(BJ)": 1.61}, "products": {"r²SCAN+rVV10": 1.27, "r²SCAN": 1.63, "rev-vdW-DF2": 1.24, "PBE0-D3(BJ)": 1.28}}, "barrier_eV": {"r²SCAN+rVV10": 1.11, "r²SCAN": 1.12, "rev-vdW-DF2": 0.96, "PBE0-D3(BJ)": 1.13}, "r²SCAN+rVV10": {"zero-point_energies_to_add_eV": {"before the top": 0.07, "top": 0.14, "products": 0.15}, "bare_film": {"M's_neighbours_Å": "O 1.59, O 1.60, O 1.62, O 1.63", "X's_neighbours_Å": "Si 1.59, Si 1.59", "angles_at_X_from_M_degrees": [172], "distances_Å": {"M–X": 1.59}, "Bader_charges": {"M": 3.27, "X": -1.64}, "gap_at_Γ_eV": {"r²SCAN+rVV10": 6.21, "PBE0-D3(BJ)": 8.26}}, "before the top": {"distances_Å": {"M–X": 1.59, "M–Y": 3.8, "Y–H": 1.44, "X–H": 2.53}, "Bader_charges": {"M": 3.26, "X": -1.65, "Y": -0.17, "H": 0.19}, "Y's_neighbours_Å": "H 1.44", "gap_at_Γ_eV": {"r²SCAN+rVV10": 5.44, "PBE0-D3(BJ)": 7.19}}, "top": {"distances_Å": {"M–X": 1.8, "M–Y": 2.66, "Y–H": 3.06, "X–H": 0.99}, "Bader_charges": {"M": 3.19, "X": -1.55, "Y": -0.66, "H": 0.7}, "gap_at_Γ_eV": {"r²SCAN+rVV10": 4.7, "PBE0-D3(BJ)": 6.36}}, "products": {"distances_Å": {"M–X": 1.82, "M–Y": 2.41, "Y–H": 3.79, "X–H": 0.98}, "Bader_charges": {"M": 3.18, "X": -1.53, "Y": -0.66, "H": 0.69}, "Y's_neighbours_Å": "Si 2.41", "gap_at_Γ_eV": {"r²SCAN+rVV10": 5.05, "PBE0-D3(BJ)": 6.75}}, "atoms_about_M_at_the_top_Å": "Si(M) 0.00 0.00 0.00; O -0.74 1.39 -0.21; O -0.25 -1.26 -1.00; O 1.59 0.35 -0.37; O(X) 0.54 -0.41 1.67; H(H) 0.72 -1.39 1.65; Br(Y) -2.25 -0.97 1.04; Si 0.79 -2.52 -1.02; O 0.83 -2.97 0.56; Si 0.09 0.23 3.19; H -3.19 0.82 0.55; O -0.67 1.61 2.94; H -2.52 -2.35 -1.26; O -0.72 -0.96 3.83; O 1.49 0.56 3.90; Si -0.04 -4.22 1.19; O 0.26 -4.13 2.76", "rates": {"25 °C": {"log10_prefactor_per_s": 11.2, "log10_rate_once_there_per_s": -7.5, "log10_rate_at_1_bar_per_s": -24.3, "its_range_over_the_methods": [-30.5, -24.0], "free_energy_of_reaction_eV": 1.89}, "400 °C": {"log10_prefactor_per_s": 11.8, "log10_rate_once_there_per_s": 3.5, "log10_rate_at_1_bar_per_s": -8.3, "its_range_over_the_methods": [-11.1, -8.1], "free_energy_of_reaction_eV": 2.49}, "900 °C": {"log10_prefactor_per_s": 11.9, "log10_rate_once_there_per_s": 7.2, "log10_rate_at_1_bar_per_s": -2.7, "its_range_over_the_methods": [-4.3, -2.7], "free_energy_of_reaction_eV": 3.26}}}}, {"cell": 1, "atoms_M_and_X": [34, 95], "chosen_for": "being typical", "outcome": "The path has one saddle. With the rest of the film held, the reacting atoms have no unstable vibration at the top, so their softest stands in for it, and any rate is rougher. The products' lowest form is 0.37 eV under the path's own end. M and X stay bonded in the products.", "over_the_free_gas_and_the_bare_film_eV": {"before the top": {"r²SCAN+rVV10": -0.22, "r²SCAN": 0.09, "rev-vdW-DF2": -0.13, "PBE0-D3(BJ)": -0.23}, "top": {"r²SCAN+rVV10": 1.82, "r²SCAN": 2.17, "rev-vdW-DF2": 1.74, "PBE0-D3(BJ)": 1.86}, "products": {"r²SCAN+rVV10": 1.27, "r²SCAN": 1.61, "rev-vdW-DF2": 1.19, "PBE0-D3(BJ)": 1.27}}, "barrier_eV": {"r²SCAN+rVV10": 2.05, "r²SCAN": 2.08, "rev-vdW-DF2": 1.87, "PBE0-D3(BJ)": 2.09}, "r²SCAN+rVV10": {"zero-point_energies_to_add_eV": {"before the top": 0.05, "top": 0.13, "products": 0.15}, "bare_film": {"M's_neighbours_Å": "O 1.61, O 1.62, O 1.62, O 1.63", "X's_neighbours_Å": "Si 1.61, Si 1.61", "angles_at_X_from_M_degrees": [170], "distances_Å": {"M–X": 1.61}, "Bader_charges": {"M": 3.28, "X": -1.64}, "gap_at_Γ_eV": {"r²SCAN+rVV10": 6.21, "PBE0-D3(BJ)": 8.26}}, "before the top": {"distances_Å": {"M–X": 1.62, "M–Y": 4.03, "Y–H": 1.42, "X–H": 2.35}, "Bader_charges": {"M": 3.27, "X": -1.64, "Y": -0.11, "H": 0.15}, "Y's_neighbours_Å": "H 1.42", "gap_at_Γ_eV": {"r²SCAN+rVV10": 5.55, "PBE0-D3(BJ)": 7.29}}, "top": {"distances_Å": {"M–X": 1.81, "M–Y": 2.86, "Y–H": 3.64, "X–H": 0.99}, "Bader_charges": {"M": 3.22, "X": -1.54, "Y": -0.68, "H": 0.69}, "gap_at_Γ_eV": {"r²SCAN+rVV10": 4.05, "PBE0-D3(BJ)": 5.69}}, "products": {"distances_Å": {"M–X": 2.02, "M–Y": 2.31, "Y–H": 3.74, "X–H": 1.0}, "Bader_charges": {"M": 3.15, "X": -1.52, "Y": -0.66, "H": 0.66}, "Y's_neighbours_Å": "Si 2.31", "gap_at_Γ_eV": {"r²SCAN+rVV10": 5.06, "PBE0-D3(BJ)": 6.8}}, "atoms_about_M_at_the_top_Å": "Si(M) 0.00 0.00 0.00; O -1.42 0.00 -0.75; O 0.16 0.45 1.55; O 0.39 -1.59 -0.01; O(X) 1.35 0.49 -1.10; H(H) 1.25 0.02 -1.97; Br(Y) -0.66 2.74 -0.48; Si -2.75 0.98 -0.95; Si 2.84 1.40 -1.18; O 1.97 -2.81 -1.70; O 2.74 2.66 -0.24; O 3.98 0.38 -0.73; O 1.77 -0.28 -3.84; O 3.02 1.66 -2.76; Si 3.08 0.69 -4.06", "rates": {"25 °C": {"log10_prefactor_per_s": 10.4, "log10_rate_once_there_per_s": -24.2, "log10_rate_at_1_bar_per_s": -28.3, "its_range_over_the_methods": [-34.1, -26.9], "free_energy_of_reaction_eV": 1.87}, "400 °C": {"log10_prefactor_per_s": 11.1, "log10_rate_once_there_per_s": -4.2, "log10_rate_at_1_bar_per_s": -9.9, "its_range_over_the_methods": [-12.4, -9.3], "free_energy_of_reaction_eV": 2.47}, "900 °C": {"log10_prefactor_per_s": 11.3, "log10_rate_once_there_per_s": 2.5, "log10_rate_at_1_bar_per_s": -3.5, "its_range_over_the_methods": [-5.0, -3.2], "free_energy_of_reaction_eV": 3.23}}}, "doubts": ["Some of these results are doubtful; see the notes after them."], "notes_on_the_results": {"doubts": ["The path's own end is only 0.17 eV under its top, so the way on to the products' lowest form may pass higher."]}}, {"cell": 2, "atoms_M_and_X": [22, 106], "chosen_for": "being typical", "no_result": "r²SCAN+rVV10 gave no result here. The search hadn't ended after 240 DFT calculations."}, {"cell": 2, "atoms_M_and_X": [35, 48], "chosen_for": "a low top", "outcome": "The path has 2 saddles. With the rest of the film held, the reacting atoms have no unstable vibration at the top, so their softest stands in for it, and any rate is rougher.", "over_the_free_gas_and_the_bare_film_eV": {"before the top": {"r²SCAN+rVV10": -0.5, "r²SCAN": -0.18, "rev-vdW-DF2": -0.44, "PBE0-D3(BJ)": -0.51}, "top": {"r²SCAN+rVV10": 0.63, "r²SCAN": 0.94, "rev-vdW-DF2": 0.61, "PBE0-D3(BJ)": 0.6}, "products": {"r²SCAN+rVV10": 0.28, "r²SCAN": 0.59, "rev-vdW-DF2": 0.3, "PBE0-D3(BJ)": 0.22}}, "barrier_eV": {"r²SCAN+rVV10": 1.13, "r²SCAN": 1.13, "rev-vdW-DF2": 1.05, "PBE0-D3(BJ)": 1.11}, "r²SCAN+rVV10": {"zero-point_energies_to_add_eV": {"before the top": 0.04, "top": 0.14, "products": 0.14}, "each_step's_start,_saddle_and_end_over_the_path's_start,_at_the_search's_settings,_eV": [[0.0, 0.99, 0.98], [0.79, 1.11, 0.8]], "bare_film": {"M's_neighbours_Å": "O 1.61, O 1.61, O 1.61, O 1.64", "X's_neighbours_Å": "Si 1.64, Si 1.64", "angles_at_X_from_M_degrees": [125], "distances_Å": {"M–X": 1.64}, "Bader_charges": {"M": 3.26, "X": -1.63}, "gap_at_Γ_eV": {"r²SCAN+rVV10": 6.28, "PBE0-D3(BJ)": 8.32}}, "before the top": {"distances_Å": {"M–X": 1.64, "M–Y": 3.68, "Y–H": 1.43, "X–H": 4.05}, "Bader_charges": {"M": 3.27, "X": -1.63, "Y": -0.15, "H": 0.17}, "Y's_neighbours_Å": "H 1.43", "gap_at_Γ_eV": {"r²SCAN+rVV10": 5.72, "PBE0-D3(BJ)": 7.42}}, "top": {"distances_Å": {"M–X": 2.05, "M–Y": 2.32, "Y–H": 2.54, "X–H": 0.99}, "Bader_charges": {"M": 3.14, "X": -1.5, "Y": -0.68, "H": 0.68}, "gap_at_Γ_eV": {"r²SCAN+rVV10": 5.09, "PBE0-D3(BJ)": 6.79}}, "products": {"distances_Å": {"M–X": 3.0, "M–Y": 2.2, "Y–H": 2.66, "X–H": 0.97}, "Bader_charges": {"M": 3.14, "X": -1.47, "Y": -0.68, "H": 0.66}, "Y's_neighbours_Å": "Si 2.20", "gap_at_Γ_eV": {"r²SCAN+rVV10": 5.73, "PBE0-D3(BJ)": 7.46}}, "atoms_about_M_at_the_top_Å": "Si(M) 0.00 0.00 0.00; O 0.66 -1.38 0.49; O 0.12 1.05 1.26; O -1.64 -0.22 0.16; O(X) -0.53 -0.49 -1.91; Br(Y) 1.75 1.02 -1.13; H(H) -0.17 0.16 -2.56; Si -2.62 -0.25 1.42; Si -1.92 -1.27 -2.45; O -1.91 -2.73 -1.78; H -0.55 2.39 -3.00; O -0.27 1.64 -3.56; O -3.27 -0.46 -2.16; O -1.73 -1.37 -4.05; Si 0.95 1.96 -4.62", "rates": {"25 °C": {"log10_prefactor_per_s": 9.7, "log10_rate_once_there_per_s": -9.4, "log10_rate_at_1_bar_per_s": -9.4, "its_range_over_the_methods": [-13.6, -8.4], "free_energy_of_reaction_eV": 0.86}, "400 °C": {"log10_prefactor_per_s": 10.4, "log10_rate_once_there_per_s": 2.0, "log10_rate_at_1_bar_per_s": -1.1, "its_range_over_the_methods": [-3.5, -0.9], "free_energy_of_reaction_eV": 1.43}, "900 °C": {"log10_prefactor_per_s": 10.6, "log10_rate_once_there_per_s": 5.8, "log10_rate_at_1_bar_per_s": 1.4, "its_range_over_the_methods": [0.1, 1.6], "free_energy_of_reaction_eV": 2.15}}}, "doubts": ["Some of these results are doubtful; see the notes after them."], "notes_on_the_results": {"doubts": ["The path's stretches weren't all joined by saddles' own descents, so it may have a further hump."]}}, {"cell": 3, "atoms_M_and_X": [4, 85], "chosen_for": "low products", "outcome": "The path has one saddle. With the rest of the film held, the reacting atoms have no unstable vibration at the top, so their softest stands in for it, and any rate is rougher.", "over_the_free_gas_and_the_bare_film_eV": {"before the top": {"r²SCAN+rVV10": -0.16, "r²SCAN": 0.17, "rev-vdW-DF2": -0.04, "PBE0-D3(BJ)": -0.17}, "top": {"r²SCAN+rVV10": 1.03, "r²SCAN": 1.37, "rev-vdW-DF2": 1.07, "PBE0-D3(BJ)": 1.04}, "products": {"r²SCAN+rVV10": -0.13, "r²SCAN": 0.2, "rev-vdW-DF2": -0.2, "PBE0-D3(BJ)": -0.15}}, "barrier_eV": {"r²SCAN+rVV10": 1.19, "r²SCAN": 1.2, "rev-vdW-DF2": 1.11, "PBE0-D3(BJ)": 1.21}, "r²SCAN+rVV10": {"zero-point_energies_to_add_eV": {"before the top": 0.05, "top": 0.08, "products": 0.14}, "bare_film": {"M's_neighbours_Å": "O 1.59, O 1.61, O 1.62, O 1.64", "X's_neighbours_Å": "Si 1.61, Si 1.62", "angles_at_X_from_M_degrees": [141], "distances_Å": {"M–X": 1.61}, "Bader_charges": {"M": 3.27, "X": -1.64}, "gap_at_Γ_eV": {"r²SCAN+rVV10": 6.12, "PBE0-D3(BJ)": 8.18}}, "before the top": {"distances_Å": {"M–X": 1.62, "M–Y": 3.76, "Y–H": 1.43, "X–H": 2.28}, "Bader_charges": {"M": 3.27, "X": -1.64, "Y": -0.1, "H": 0.13}, "Y's_neighbours_Å": "H 1.43", "gap_at_Γ_eV": {"r²SCAN+rVV10": 5.08, "PBE0-D3(BJ)": 6.8}}, "top": {"distances_Å": {"M–X": 1.8, "M–Y": 2.72, "Y–H": 1.98, "X–H": 1.05}, "Bader_charges": {"M": 3.19, "X": -1.57, "Y": -0.64, "H": 0.64}, "gap_at_Γ_eV": {"r²SCAN+rVV10": 4.44, "PBE0-D3(BJ)": 6.08}}, "products": {"distances_Å": {"M–X": 3.16, "M–Y": 2.2, "Y–H": 3.18, "X–H": 0.97}, "Bader_charges": {"M": 3.14, "X": -1.48, "Y": -0.68, "H": 0.67}, "Y's_neighbours_Å": "Si 2.20", "gap_at_Γ_eV": {"r²SCAN+rVV10": 5.54, "PBE0-D3(BJ)": 7.28}}, "atoms_about_M_at_the_top_Å": "Si(M) 0.00 0.00 0.00; O -0.10 0.16 -1.58; O 1.48 0.33 0.58; O -0.01 -1.62 0.38; O(X) -1.71 0.25 0.51; H(H) -1.72 1.30 0.48; Br(Y) -0.29 2.67 0.46; Si 0.66 -2.17 1.75; Si -2.87 -0.45 1.54; O -2.86 -2.02 1.27; O -2.36 -0.08 3.00; O -3.32 2.31 -0.69; O -4.31 0.22 1.24", "rates": {"25 °C": {"log10_prefactor_per_s": 11.6, "log10_rate_once_there_per_s": -8.5, "log10_rate_at_1_bar_per_s": -13.6, "its_range_over_the_methods": [-19.4, -13.6], "free_energy_of_reaction_eV": 0.46}, "400 °C": {"log10_prefactor_per_s": 11.7, "log10_rate_once_there_per_s": 2.8, "log10_rate_at_1_bar_per_s": -3.3, "its_range_over_the_methods": [-5.8, -3.3], "free_energy_of_reaction_eV": 1.04}, "900 °C": {"log10_prefactor_per_s": 11.7, "log10_rate_once_there_per_s": 6.6, "log10_rate_at_1_bar_per_s": 0.4, "its_range_over_the_methods": [-1.1, 0.4], "free_energy_of_reaction_eV": 1.77}}}}, {"cell": 3, "atoms_M_and_X": [20, 59], "chosen_for": "being typical", "outcome": "The path has one saddle.", "over_the_free_gas_and_the_bare_film_eV": {"before the top": {"r²SCAN+rVV10": -0.09, "r²SCAN": 0.25, "rev-vdW-DF2": 0.0, "PBE0-D3(BJ)": -0.07}, "top": {"r²SCAN+rVV10": 1.96, "r²SCAN": 2.33, "rev-vdW-DF2": 1.86, "PBE0-D3(BJ)": 2.0}, "products": {"r²SCAN+rVV10": 1.03, "r²SCAN": 1.4, "rev-vdW-DF2": 1.01, "PBE0-D3(BJ)": 1.0}}, "barrier_eV": {"r²SCAN+rVV10": 2.05, "r²SCAN": 2.08, "rev-vdW-DF2": 1.86, "PBE0-D3(BJ)": 2.07}, "r²SCAN+rVV10": {"zero-point_energies_to_add_eV": {"before the top": 0.05, "top": 0.08, "products": 0.13}, "top's_imaginary_wavenumber_with_the_rest_of_the_film_held_per_cm": 152, "bare_film": {"M's_neighbours_Å": "O 1.60, O 1.61, O 1.62, O 1.62", "X's_neighbours_Å": "Si 1.60, Si 1.61", "angles_at_X_from_M_degrees": [156], "distances_Å": {"M–X": 1.61}, "Bader_charges": {"M": 3.27, "X": -1.63}, "gap_at_Γ_eV": {"r²SCAN+rVV10": 6.12, "PBE0-D3(BJ)": 8.18}}, "before the top": {"distances_Å": {"M–X": 1.62, "M–Y": 4.04, "Y–H": 1.42, "X–H": 2.46}, "Bader_charges": {"M": 3.27, "X": -1.64, "Y": -0.14, "H": 0.16}, "Y's_neighbours_Å": "H 1.42", "gap_at_Γ_eV": {"r²SCAN+rVV10": 5.2, "PBE0-D3(BJ)": 6.91}}, "top": {"distances_Å": {"M–X": 1.87, "M–Y": 2.8, "Y–H": 1.99, "X–H": 1.04}, "Bader_charges": {"M": 3.17, "X": -1.54, "Y": -0.62, "H": 0.63}, "gap_at_Γ_eV": {"r²SCAN+rVV10": 4.5, "PBE0-D3(BJ)": 6.16}}, "products": {"distances_Å": {"M–X": 2.72, "M–Y": 2.21, "Y–H": 3.78, "X–H": 0.97}, "Bader_charges": {"M": 3.14, "X": -1.45, "Y": -0.66, "H": 0.65}, "Y's_neighbours_Å": "Si 2.21", "gap_at_Γ_eV": {"r²SCAN+rVV10": 5.51, "PBE0-D3(BJ)": 7.25}}, "atoms_about_M_at_the_top_Å": "Si(M) 0.00 0.00 0.00; O -0.55 1.49 0.28; O -1.19 -0.76 -0.78; O 0.05 -1.01 1.28; O(X) 1.86 0.21 0.04; H(H) 2.00 -0.25 -0.88; Br(Y) 1.06 0.11 -2.59; Si 2.92 1.54 -0.10; O 2.09 2.88 -0.02; O 3.74 1.36 -1.48; O 3.99 1.46 1.12; O 3.67 -2.18 -1.61", "rates": {"25 °C": {"log10_prefactor_per_s": 11.5, "log10_rate_once_there_per_s": -23.2, "log10_rate_at_1_bar_per_s": -29.6, "its_range_over_the_methods": [-35.9, -27.9], "free_energy_of_reaction_eV": 1.6}, "400 °C": {"log10_prefactor_per_s": 11.6, "log10_rate_once_there_per_s": -3.7, "log10_rate_at_1_bar_per_s": -10.4, "its_range_over_the_methods": [-13.2, -9.6], "free_energy_of_reaction_eV": 2.15}, "900 °C": {"log10_prefactor_per_s": 11.7, "log10_rate_once_there_per_s": 2.9, "log10_rate_at_1_bar_per_s": -3.7, "its_range_over_the_methods": [-5.3, -3.3], "free_energy_of_reaction_eV": 2.85}}}}], "run_times": ["r²SCAN+rVV10 relaxation of the film alone, in VASP, 3 runs (117 atoms): 204 to 357 s each on 16 vCPUs (AMD EPYC, Intel Xeon).", "a search for the reaction's paths with the learned potential PET-MAD and D3(BJ), 3 runs (119 atoms): 5,607 to 7,381 s each on 8 vCPUs (AMD EPYC, Intel Xeon).", "r²SCAN+rVV10 search for the saddle and its two sides, in VASP, with the learned potential PET-MAD choosing the steps, 7 runs (119 atoms): 2,446 to 16,941 s each on 16 vCPUs (AMD EPYC, Intel Xeon).", "r²SCAN+rVV10 relaxation of the products, in VASP, with the learned potential PET-MAD choosing the steps, 7 runs (119 atoms): 189 to 290 s each on 16 vCPUs (AMD EPYC, Intel Xeon).", "single points in r²SCAN+rVV10, then rev-vdW-DF2, then r²SCAN, then PBE0-D3(BJ), in VASP, 22 runs (2 to 119 atoms): 338 to 2,108 s each on 16 vCPUs (AMD EPYC, Intel Xeon).", "r²SCAN+rVV10 vibrations of the reacting atoms, by finite differences, in VASP, 24 runs (117 to 119 atoms): 651 to 1,733 s each on 16 vCPUs (AMD EPYC, Intel Xeon).", "r²SCAN+rVV10 single points with no spin, opposed spins and as a triplet, in VASP, 12 runs (119 atoms): 402 to 4,757 s each on 16 vCPUs (AMD EPYC, Intel Xeon).", "r²SCAN+rVV10 relaxation of the film once the gas is taken out, in VASP, with the learned potential PET-MAD choosing the steps, 6 runs (117 atoms): 240 to 446 s each on 16 vCPUs (AMD EPYC).", "r²SCAN+rVV10 relaxation and vibrations of the free gas, in VASP (2 atoms): 370 s on 16 vCPUs (AMD EPYC)."]}